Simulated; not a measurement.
{"formula": "CrFe4Rh5", "space_group": "P4/mmm", "property": "Bader charges", "method": {"name": "r²SCAN, with Bader's analysis of the density", "program": "our DFT code", "known_error": "In our tests on over 100 crystals, our DFT code's and VASP's mean charges of an element differed by 0.01 e in the median, and by about 0.3 e at most, in perchlorates, where our DFT code's match a calculation with all the electrons."}, "notes": ["Sites are numbered by element in the order of the structure's list, and are given only where an element's atoms differ by 0.05 e or more.", "A Bader charge is not an oxidation state: in a salt it's usually smaller, and in an alloy it also counts how the atoms share the space.", "Our own script averages the atoms' charges, and gives any maximum of the density on a bond between two like atoms of a non-metal or metalloid to those atoms.", "Electrons between the atoms, as in an electride, count as an atom's unless the density has a maximum there.", "The remaining notes are on the crystal's structure and ground state.", "r²SCAN puts the magnetic metals Cr, Fe and Co too low in energy beside many of their compounds, so one that has been made can seem unstable, most of all where that element is among its competing phases.", "r²SCAN can give a metal moments that are too large, or that the real one lacks, and can choose the wrong order."], "caution": "The crystal's structure or ground state is in some doubt; see the notes after the results.", "structure": {"cell": {"a": 2.991, "c": 15.102}, "sites": [["Cr", "1a", 0, 0, 0], ["Fe", "2g", 0, 0, 0.2008], ["Fe", "2g", 0, 0, 0.4005], ["Rh", "1d", 0.5, 0.5, 0.5], ["Rh", "2h", 0.5, 0.5, 0.1037], ["Rh", "2h", 0.5, 0.5, 0.3016]], "relaxed_in": "r²SCAN", "starting_structure": "a calculated one from the Alexandria database"}, "values": {"mean_charges_e": {"Cr": 0.92, "Fe": 0.68, "Rh": -0.73}, "charges_of_unlike_sites_e": {"Rh1": -0.67, "Rh2": -0.81, "Rh3": -0.67}, "mean_basin_volumes_Å3": {"Cr": 10.2, "Fe": 10.3, "Rh": 16.7}}, "ground_state": {"method": "r²SCAN", "program": "our DFT code", "energy_above_hull_meV_per_atom": 28, "magnetic_order": "ferromagnetic"}, "notes_on_the_results": {"notes": ["The remaining notes are on the crystal's structure and ground state.", "The ground state leaves out spin–orbit coupling, which is strong on Rh, and can change or remove the moments, and with them the order and any gap."]}, "run_times": {"this_property": ["Our DFT code, r²SCAN single point with Bader charges (10 atoms, 676 k-points, spin-polarised): 29 s on 16 vCPUs (AMD EPYC)."]}}